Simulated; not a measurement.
{"material": "amorphous SiO₂/largely crystalline HfO₂ with an oxide layer of 50% Be and 50% Ho, at 10.9×10¹⁴ cations/cm²", "family": "thinner and thicker dipole layers between amorphous silica and largely crystalline hafnia", "design": {"dopant": "Ho", "codopant": "Be", "share": 50, "cations": 12}, "added_cations_1e14_per_cm2": {"Be": 5.44, "Ho": 5.44}, "method": "Learned potentials made this structure. NEP89 quenched the two films, and PET-MAD relaxed them, and then, with every mass set to 25 u, melted the middle of the stack at 5000 K, held it at 3200 K for 4.5 ps, cooled it to 1400 K in 9 ps and then to 100 K, and relaxed it. r²SCAN in our DFT code at 500 eV (PAW, Γ point, dipole correction) then relaxed it for up to 12 steps, towards 0.12 eV/Å. Atoms tagged 0 stayed where the potentials put them, and those tagged 2 moved as one body. The undoped stacks' and crystalline oxides' values were calculated beforehand in our DFT code, with the same PAW files. A threshold shift is the vacuum step of a blank, which is the same stack with a layer of HfO₂, less this stack's. The learned potential is poor for open 4f shells, so it melted Y in place of Ho, and only the DFT relaxation tells the two apart. There Ho is trivalent, with its 4f electrons held in the core, so their levels are left out of the gap. The blank's layer has as many cations as this one. What HSE06 adds to the blank is taken from a blank with eight. No cell was tested for whether bonds still join the silica to the hafnia.", "check_against_measurements": "At this dose the method failed its check. With La, Al and Y, mean shifts from the blank were 0.37 V off, where predicting no shift gives 0.29, though the three came out in the measured order. From the stack with no layer, which wasn't the check's zero, they were 0.20 V off. The measured values were interpolated or scaled from other doses, and the other elements and quantities are unchecked at this one. No measured shift was compared for Be. No measured shift was compared for Ho.", "limits": "There is no silicon channel, gate metal or fixed charge, and the layer was put at the interface by hand. The potentials have no explicit long-range electrostatics. PET-MAD's energies favour large dipoles more than r²SCAN's do, so it probably exaggerates differences between layers. The slab's free faces can set its gap. The melt's height is fixed by an assumed volume for each oxide, which the added thickness mostly repeats.", "note": "This is one small glass. Its step scatters from glass to glass by 0.6 to 1.2 V, depending on the layer, so only the mean of many is a prediction. A state's shares are as our DFT code divides it among the atoms, and another division would give other shares.", "caution": "Some of these results are doubtful; see the notes after them.", "zero_of_the_shifts": "The blank only adds HfO₂ to HfO₂, which should shift nothing, yet its vacuum step lies 0.41 ± 0.05 V from that of the stack with no layer, for an unknown cause. So the zero of these shifts is unsure by about that much, and those from the blank were mostly more negative than the measured ones. This layer's mean shift is negative from the blank and positive from the stack with no layer, so the calculation doesn't show which way it moves a threshold.", "threshold_shift_of_all_cells_V": {"mean": -0.375, "standard_error": 0.075, "cells": 128, "mean_from_the_stack_with_no_layer": 0.035}, "r2SCAN": {"vacuum_step_hafnia_less_silica_eV": -1.006, "slab_gap_eV": 3.999, "highest_filled_state_shares": {"Si": 0.0, "O": 0.94, "Hf": 0.05, "Be": 0.01, "Ho": 0.0}, "lowest_empty_state_shares": {"Si": 0.0, "O": 0.4, "Hf": 0.6, "Be": 0.0, "Ho": 0.0}, "threshold_shift_V": -0.657, "largest_force_left_eV_per_angstrom": 0.084, "dopants": {"Be": {"effective_coordination_number": 3.27, "oxygen_bond_angstrom": 1.559, "share_of_its_oxygens_on_Si": 0.41, "share_of_its_oxygens_on_Hf": 0.53}, "Ho": {"effective_coordination_number": 4.66, "oxygen_bond_angstrom": 2.222, "share_of_its_oxygens_on_Si": 0.44, "share_of_its_oxygens_on_Hf": 0.48}}, "Si_O_Si_bridges": 41, "oxygens_on_one_Si": 14, "O_O_bonds": 0}, "structure_from_the_learned_potentials": {"cell_angstrom": [10.5, 10.5, 29.0], "elements": "Si O O Si O O O O O O O O O O Si O O O O Si O Si O Si O O O Si O O Si O Si Si O O O O O Si O O Si Si Si Si Si O O O O O O Si Si O O O Si Si Si Si O O O O O O Si Si O O O O O Hf O O Hf Hf O O O Hf Hf O Hf O Hf O O Hf O O O O O O O O O O Hf Hf O Hf O Hf Hf Hf O O Hf O O O O O O O O Hf O O O O O O Hf O O Hf O Hf Hf O Hf O Hf Hf Hf O O O O Be O O Be Ho O Ho O O O Be O Ho Be O O O O O Ho O Be O Ho Be Ho", "tags": "011000001100101101111111010100100110011011101011111001101100001100000110122221121212221222111222221221211121111121112211121121211222111122212122111111111111111111111111111", "positions_angstrom": [[5.218, 5.362, 7.823], [10.206, 9.425, 12.563], [8.172, 3.791, 9.238], [4.324, 3.213, 5.934], [1.137, 1.319, 5.75], [6.629, 0.207, 5.952], [0.399, 10.289, 7.904], [4.559, 6.758, 7.264], [0.201, 4.6, 9.429], [8.653, 4.064, 12.398], [2.836, 3.386, 5.292], [2.194, 7.564, 6.48], [0.75, 8.842, 10.078], [7.838, 1.337, 8.07], [0.903, 3.127, 9.006], [8.382, 6.378, 9.544], [4.456, 1.588, 6.063], [8.806, 9.015, 9.195], [5.729, 5.465, 11.982], [9.045, 3.155, 13.618], [5.203, 5.39, 9.434], [4.947, 9.343, 9.022], [5.115, 9.611, 10.619], [8.179, 3.039, 16.459], [0.028, 6.51, 5.332], [6.259, 8.29, 8.728], [10.154, 7.907, 7.485], [0.797, 8.575, 11.703], [5.563, 3.87, 5.058], [4.366, 4.037, 7.357], [2.506, 3.128, 11.647], [4.326, 9.26, 6.111], [7.028, 4.199, 5.76], [9.186, 5.014, 8.913], [1.039, 1.128, 15.826], [3.38, 8.829, 8.476], [7.637, 2.713, 5.968], [5.661, 8.402, 13.021], [1.417, 8.997, 14.766], [1.472, 2.885, 6.029], [3.277, 6.188, 11.131], [7.258, 8.05, 11.071], [6.208, 9.177, 11.758], [0.607, 7.782, 6.162], [2.02, 6.017, 12.165], [0.201, 0.11, 6.283], [7.67, 7.924, 9.483], [3.984, 3.66, 11.197], [1.791, 2.679, 10.255], [7.637, 1.556, 16.181], [0.699, 6.922, 11.766], [1.792, 2.91, 7.62], [9.182, 0.542, 5.971], [4.569, 5.165, 10.945], [8.561, 2.172, 9.254], [9.522, 5.233, 7.381], [7.174, 10.321, 12.368], [1.708, 4.445, 12.256], [10.381, 8.952, 8.717], [7.81, 1.194, 6.468], [5.103, 0.162, 6.504], [3.623, 8.076, 7.051], [10.129, 2.159, 8.83], [8.266, 1.53, 10.652], [5.194, 0.178, 8.112], [0.514, 9.245, 5.447], [6.644, 5.122, 7.055], [0.252, 3.848, 5.556], [9.777, 5.136, 5.794], [2.561, 8.204, 13.916], [2.422, 1.933, 12.705], [8.309, 4.967, 5.072], [6.168, 0.143, 17.763], [5.45, 8.436, 22.117], [5.451, 5.717, 21.933], [1.953, 6.971, 23.515], [1.952, 5.718, 21.933], [7.175, 4.078, 20.179], [1.654, 1.524, 19.995], [5.448, 1.716, 23.506], [5.242, 5.521, 18.448], [3.698, 0.423, 23.871], [4.792, 1.845, 19.582], [7.199, 9.554, 22.403], [0.2, 4.309, 22.42], [1.947, 3.191, 22.124], [2.03, 5.33, 19.675], [7.196, 2.863, 23.94], [8.947, 1.716, 23.509], [8.95, 3.194, 22.128], [0.092, 3.151, 14.09], [5.58, 3.557, 18.853], [2.053, 3.176, 18.878], [7.199, 8.118, 23.937], [1.943, 0.468, 21.92], [8.954, 5.722, 21.939], [8.946, 0.469, 21.92], [1.952, 8.438, 22.116], [7.204, 9.926, 20.328], [0.198, 2.863, 23.942], [5.448, 0.465, 21.919], [7.832, 1.762, 19.014], [3.7, 4.306, 22.413], [1.924, 8.594, 19.355], [3.286, 7.074, 19.818], [5.354, 6.651, 20.063], [3.701, 8.12, 23.935], [2.554, 2.337, 17.009], [7.033, 8.721, 17.373], [8.978, 3.552, 19.182], [3.54, 9.754, 20.298], [0.672, 7.071, 19.837], [5.451, 6.97, 23.516], [1.945, 3.884, 15.923], [7.225, 6.97, 20.441], [3.096, 8.718, 17.647], [7.196, 0.421, 23.876], [3.703, 5.674, 23.888], [7.118, 3.817, 17.405], [2.252, 5.828, 17.698], [3.885, 8.318, 14.88], [3.701, 9.554, 22.399], [8.968, 5.482, 18.362], [8.676, 8.186, 18.654], [7.201, 5.675, 23.893], [0.136, 5.457, 15.737], [8.951, 8.441, 22.125], [10.238, 1.9, 19.881], [9.114, 6.657, 19.902], [5.45, 3.19, 22.121], [0.208, 5.675, 23.896], [1.946, 1.716, 23.507], [0.078, 4.527, 20.275], [5.333, 10.491, 19.707], [1.879, 9.886, 16.513], [8.8, 10.348, 17.748], [0.202, 9.556, 22.401], [0.195, 0.421, 23.876], [8.953, 6.973, 23.521], [9.008, 0.204, 19.755], [7.2, 4.308, 22.418], [0.384, 9.87, 20.271], [3.698, 2.864, 23.937], [0.205, 8.119, 23.935], [4.528, 2.842, 17.093], [1.408, 5.23, 16.595], [8.882, 1.536, 13.312], [2.036, 0.645, 18.327], [0.66, 4.135, 15.09], [7.737, 5.923, 12.078], [0.6, 8.904, 17.714], [0.795, 0.992, 13.708], [6.411, 7.082, 16.466], [8.218, 3.769, 14.97], [5.538, 8.301, 18.738], [7.67, 0.917, 17.657], [6.361, 9.538, 15.311], [4.22, 6.977, 17.137], [8.117, 1.001, 12.016], [8.241, 6.907, 13.912], [3.461, 0.652, 16.041], [8.852, 8.355, 16.147], [2.41, 6.597, 13.658], [9.566, 3.096, 17.264], [8.34, 8.992, 14.089], [2.289, 8.889, 12.408], [5.344, 8.672, 14.477], [3.826, 4.504, 20.327], [5.466, 1.091, 15.905], [9.581, 8.915, 17.507], [8.554, 6.115, 16.046]]}, "structure_after_r2SCAN": {"cell_angstrom": [10.5, 10.5, 29.0], "elements": "Si O O Si O O O O O O O O O O Si O O O O Si O Si O Si O O O Si O O Si O Si Si O O O O O Si O O Si Si Si Si Si O O O O O O Si Si O O O Si Si Si Si O O O O O O Si Si O O O O O Hf O O Hf Hf O O O Hf Hf O Hf O Hf O O Hf O O O O O O O O O O Hf Hf O Hf O Hf Hf Hf O O Hf O O O O O O O O Hf O O O O O O Hf O O Hf O Hf Hf O Hf O Hf Hf Hf O O O O Be O O Be Ho O Ho O O O Be O Ho Be O O O O O Ho O Be O Ho Be Ho", "tags": "011000001100101101111111010100100110011011101011111001101100001100000110122221121212221222111222221221211121111121112211121121211222111122212122111111111111111111111111111", "positions_angstrom": [[5.218, 5.362, 7.823], [10.222, 9.345, 12.47], [8.167, 3.795, 9.219], [4.324, 3.213, 5.934], [1.137, 1.319, 5.75], [6.629, 0.207, 5.952], [0.399, 10.289, 7.904], [4.559, 6.758, 7.264], [0.211, 4.585, 9.42], [8.724, 4.02, 12.212], [2.836, 3.386, 5.292], [2.194, 7.564, 6.48], [0.792, 8.788, 10.026], [7.838, 1.337, 8.07], [0.893, 3.11, 8.996], [8.4, 6.372, 9.518], [4.456, 1.588, 6.063], [8.817, 9.011, 9.213], [5.73, 5.356, 11.988], [9.082, 3.107, 13.44], [5.24, 5.357, 9.431], [4.95, 9.336, 9.006], [5.113, 9.582, 10.597], [8.214, 2.986, 16.248], [0.028, 6.51, 5.332], [6.275, 8.295, 8.689], [10.154, 7.907, 7.485], [0.833, 8.496, 11.639], [5.563, 3.87, 5.058], [4.366, 4.037, 7.357], [2.517, 3.055, 11.603], [4.326, 9.26, 6.111], [7.028, 4.199, 5.76], [9.199, 5.003, 8.91], [1.113, 1.066, 15.655], [3.38, 8.829, 8.476], [7.637, 2.713, 5.968], [5.63, 8.292, 12.944], [1.422, 8.934, 14.613], [1.472, 2.885, 6.029], [3.293, 6.099, 11.067], [7.241, 7.987, 11.029], [6.195, 9.107, 11.723], [0.607, 7.782, 6.162], [2.04, 5.945, 12.104], [0.201, 0.11, 6.283], [7.676, 7.912, 9.454], [4.007, 3.574, 11.17], [1.808, 2.639, 10.206], [7.684, 1.503, 15.976], [0.724, 6.846, 11.694], [1.792, 2.91, 7.62], [9.182, 0.542, 5.971], [4.588, 5.083, 10.928], [8.54, 2.174, 9.255], [9.522, 5.233, 7.381], [7.179, 10.232, 12.329], [1.733, 4.376, 12.214], [10.381, 8.952, 8.717], [7.81, 1.194, 6.468], [5.103, 0.162, 6.504], [3.623, 8.076, 7.051], [10.114, 2.147, 8.851], [8.173, 1.514, 10.622], [5.194, 0.178, 8.112], [0.514, 9.245, 5.447], [6.644, 5.122, 7.055], [0.252, 3.848, 5.556], [9.777, 5.136, 5.794], [2.597, 8.144, 13.813], [2.398, 1.826, 12.61], [8.309, 4.967, 5.072], [6.216, 0.096, 17.551], [5.503, 8.341, 21.874], [5.505, 5.622, 21.69], [2.007, 6.876, 23.271], [2.006, 5.623, 21.69], [7.234, 3.992, 19.952], [1.732, 1.48, 19.773], [5.501, 1.621, 23.263], [5.318, 5.468, 18.257], [3.752, 0.328, 23.628], [4.794, 1.772, 19.363], [7.252, 9.459, 22.16], [0.254, 4.214, 22.177], [2.001, 3.096, 21.881], [2.09, 5.247, 19.431], [7.25, 2.768, 23.697], [9.0, 1.621, 23.266], [9.003, 3.099, 21.884], [0.118, 3.066, 13.933], [5.61, 3.497, 18.648], [2.098, 3.128, 18.638], [7.252, 8.023, 23.694], [1.997, 0.372, 21.676], [9.007, 5.627, 21.696], [9.0, 0.374, 21.677], [2.005, 8.343, 21.873], [7.257, 9.862, 20.082], [0.251, 2.768, 23.699], [5.502, 0.37, 21.676], [7.902, 1.688, 18.778], [3.753, 4.211, 22.17], [1.971, 8.515, 19.164], [3.353, 6.989, 19.579], [5.436, 6.612, 19.86], [3.755, 8.024, 23.692], [2.634, 2.277, 16.793], [7.095, 8.66, 17.187], [9.042, 3.47, 18.953], [3.592, 9.675, 20.073], [0.731, 6.981, 19.614], [5.504, 6.875, 23.272], [2.005, 3.821, 15.707], [7.298, 6.93, 20.244], [3.164, 8.671, 17.487], [7.25, 0.326, 23.632], [3.757, 5.579, 23.645], [7.168, 3.769, 17.197], [2.324, 5.779, 17.46], [3.9, 8.287, 14.798], [3.754, 9.459, 22.156], [9.008, 5.414, 18.141], [8.755, 8.112, 18.451], [7.254, 5.58, 23.65], [0.182, 5.392, 15.536], [9.004, 8.346, 21.882], [10.31, 1.819, 19.648], [9.18, 6.574, 19.687], [5.504, 3.095, 21.878], [0.261, 5.58, 23.653], [2.0, 1.621, 23.264], [0.133, 4.447, 20.032], [5.376, 10.429, 19.482], [1.977, 9.818, 16.333], [8.814, 10.249, 17.499], [0.255, 9.461, 22.158], [0.249, 0.326, 23.633], [9.006, 6.878, 23.278], [9.07, 0.124, 19.515], [7.253, 4.213, 22.175], [0.429, 9.778, 20.049], [3.751, 2.769, 23.694], [0.258, 8.024, 23.692], [4.615, 2.768, 16.883], [1.487, 5.186, 16.35], [8.899, 1.484, 13.184], [2.113, 0.601, 18.115], [0.69, 4.053, 14.926], [7.724, 5.841, 11.973], [0.658, 8.871, 17.52], [0.755, 0.918, 13.589], [6.456, 7.031, 16.267], [8.25, 3.739, 14.77], [5.586, 8.247, 18.53], [7.711, 0.844, 17.436], [6.438, 9.465, 15.16], [4.272, 6.932, 16.993], [8.085, 0.927, 11.962], [8.272, 6.812, 13.753], [3.543, 0.59, 15.857], [8.93, 8.235, 15.954], [2.45, 6.536, 13.58], [9.617, 3.038, 17.027], [8.403, 8.873, 13.948], [2.337, 8.803, 12.296], [5.388, 8.575, 14.41], [3.88, 4.394, 20.082], [5.542, 1.012, 15.704], [9.644, 8.826, 17.294], [8.596, 6.026, 15.882]]}, "notes_on_the_results": {"known_limit": "Where our DFT code holds a lanthanide's 4f shell in the core, it uses pslibrary's PAW files with an added f projector. That projector was set by agreement with VASP, so a repeat in VASP isn't wholly independent. "}, "run_times": ["melt and quench of 2 cells with the learned potential PET-MAD, 64 runs (171 atoms): 2,297 to 5,352 s each on 4 vCPUs (AMD EPYC, Intel Xeon).", "r²SCAN relaxation in our DFT code, 128 runs (171 atoms): 134 to 730 s each on 16 vCPUs (AMD EPYC, Intel Xeon).", "HSE06 single point in our DFT code, 4 runs (171 atoms): 404 to 484 s each on 16 vCPUs (AMD EPYC)."]}